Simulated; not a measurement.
{"formula": "Sr2PtCu", "space_group": "R3m", "property": "relaxed structure and formation energy", "method": {"name": "r²SCAN+rVV10", "program": "our DFT code", "known_error": "On layered crystals in our tests, it missed measured formation enthalpies by 0.08 eV per atom and volumes by 1.9% on average. Its competing phases and elements may have used any of our builds. Put on one zero, their energies agreed within 0.13 meV per atom in nine of ten, but about one magnetic run in fifty ended in another state."}, "notes": ["A learned potential took the relaxation's first steps, and DFT finished it. No distortion of lower symmetry was looked for, except any that an order of spins or orbitals brings, so the crystal may be unstable against one.", "The values with spin–orbit coupling rest on a further run, with no atom moved. All the others leave it out. In our tests on six compounds, our DFT code and VASP differed by 0.01 eV per atom on average in the coupling's effect on the formation energy.", "The hull is built from a list of measured and predicted phases of these elements, in the same method. Most of those were relaxed by a learned potential and then loosely by DFT, which in a few left the potential's cell as it was.", "In our tests the cohesive energies of 22 transition metals missed by 0.4 eV per atom on average, and a compound carries its elements' errors in proportion.", "The states at the Fermi level are averaged over about 0.1 eV.", "A label such as Sr1 counts that element's sites, in the structure's order.", "The formation energy is relative to fcc Sr (ferromagnetic in r²SCAN+rVV10, unlike the real metal; the moments lower that metal by about 8 meV per Sr atom), fcc Pt and fcc Cu."], "structure": {"cell": {"a": 4.34, "c": 23.147}, "sites": [["Sr", "3a", 0, 0, 0], ["Sr", "3a", 0, 0, 0.1671], ["Pt", "3a", 0, 0, 0.4166], ["Cu", "3a", 0, 0, 0.7504]], "relaxed_in": "r²SCAN+rVV10", "before_relaxation": {"source": "a calculated one from the Alexandria database", "space_group": "R3m", "cell": {"a": 4.414, "c": 23.099}, "sites": [["Sr", "3a", 0, 0, 0], ["Sr", "3a", 0, 0, 0.1668], ["Pt", "3a", 0, 0, 0.4165], ["Cu", "3a", 0, 0, 0.7502]]}}, "values": {"formation_energy_eV_per_atom": -0.472, "energy_above_hull_meV_per_atom": 36, "cohesive_energy_eV_per_atom": 4.01, "band_gap_eV": 0.0, "states_at_fermi_level_per_eV_per_atom": 0.72, "unenhanced_sommerfeld_coefficient_mJ_per_K2_per_mol_of_atoms": 1.7, "density_g_per_cm3": 5.73, "volume_Å3_per_atom": 31.46, "magnetic_order": "none", "formation_energy_with_spin_orbit_eV_per_atom": -0.45, "band_gap_with_spin_orbit_eV": 0.0, "states_at_fermi_level_with_spin_orbit_per_eV_per_atom": 0.73, "dimensions_of_bonding": 2, "is_polar": true, "nearest_neighbours_Å": {"Pt–Cu": 2.51, "Sr–Cu": 3.16, "Sr–Pt": 3.16}, "neighbours": {"Sr1": "3 Pt at 3.16 Å and 3 Cu at 3.17 Å", "Sr2": "3 Cu at 3.16 Å and 3 Pt at 3.17 Å", "Pt": "3 Cu at 2.51 Å and 6 Sr (3 at 3.16 and 3 at 3.17 Å)", "Cu": "3 Pt at 2.51 Å and 6 Sr (3 at 3.16 and 3 at 3.17 Å)"}, "shortest_distances_of_other_pairs_Å": {"Sr–Sr": 3.87}, "lowest_mixture_of_other_formulas": [{"formula": "Sr7Pt3", "space_group": "Pnma", "share_of_atoms": 0.423, "formation_energy_eV_per_atom": -0.628, "structure_is_from": "the Materials Project"}, {"formula": "Sr3Pt2", "space_group": "R-3", "share_of_atoms": 0.308, "formation_energy_eV_per_atom": -0.769, "structure_is_from": "the Materials Project"}, {"formula": "SrCu13", "space_group": "Fm-3c", "share_of_atoms": 0.269, "formation_energy_eV_per_atom": -0.021, "structure_is_by_analogy": true}], "energy_above_that_mixture_meV_per_atom": 36}, "notes_on_the_results": {"notes": ["The strongest bonds, judged by their lengths, form layers, and the shortest contact between those is Sr–Sr at 4.59 Å.", "Another structure of this formula, one from OQMD in space group P2_1/m, lies 30 meV per atom below the crystal. That structure has a formation energy of −0.502 eV per atom and 26.6 Å³ per atom, and is listed with 8 atoms in its primitive cell. On its own mesh of k-points, that structure's gap is zero in r²SCAN+rVV10.", "No lower state came from starting with parallel spins."]}, "run_times": {"relaxation_and_ground_state": ["The learned potential PET-MAD, first guess at the structure, which DFT may not use (4 atoms): 21 s on 4 vCPUs (AMD EPYC).", "Our DFT code, r²SCAN+rVV10 single point, 4 runs (4 atoms): from 6 s to 21 s (both of those: 256 k-points, spin-polarised, light settings) on 4 vCPUs, summing to 55 s.", "Our DFT code, r²SCAN+rVV10 relaxation (4 atoms, 338 k-points, 6 steps): 12 s on 4 vCPUs (AMD EPYC).", "Our DFT code, r²SCAN+rVV10 relaxation (4 atoms, 2,025 k-points, 5 steps): 20 s on 16 vCPUs (Intel Xeon).", "Our DFT code, r²SCAN+rVV10 single point with band energies (4 atoms, 392 k-points, bands at 180 k-points): 34 s on 4 vCPUs (Intel Xeon).", "Our DFT code, r²SCAN+rVV10 single point with density of states (4 atoms, 1,323 k-points): 11 s on 16 vCPUs (Intel Xeon).", "Our DFT code, r²SCAN+rVV10+SOC single point with density of states (4 atoms, 1,323 k-points): 17 s on 16 vCPUs (AMD EPYC).", "Together these used 21 vCPU-minutes."]}}